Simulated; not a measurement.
{"series": "Wet etching by HCl, with 3 further water molecules: MF₃–OSi(OH)₃", "what_changes": "the element M", "about": "These values are gathered from the members' own records, and the series may have further members that aren't given here. A pair of members is compared in the methods that have both. The methods disagree on it if two put it in opposite orders, each by more than any stated margin, and it's otherwise too close to tell if one is within that margin. Signs are counted likewise. A percentage is null where the mean size is within the margin. Agreement between methods doesn't show that they're right.", "quantities": [{"quantity": "the free-energy barrier at 25 °C, in kJ/mol, as the largest rise from the separate reactants, their complex or an intermediate", "methods_and_checks": ["Each cluster is a free molecule, whose name gives the bond that breaks after a dash, or as atoms 1 and 2 of its SMILES, and one step's rate isn't a film's etch rate. The functionals' values are def2-TZVPD single points by PySCF 2.15.1, in SMD water unless another continuum is named, on B3LYP-D4's structures, which a learned potential proposed, and with B3LYP-D4's vibrations. Any CCSD(T) is Psi4 1.11's DLPNO, with MP2's correction to the basis limit and ωB97M-V's solvation. The separate reactants are the cluster alone, and the etchant with its waters, each at 1 mol/L but for water, which is pure. Every method's barrier is along the path whose top is the lowest found by ωB97M-V, though it may start from a minimum beside that path, and every method's highest free energy is on that same path, which needn't be the lowest by the other methods. These calculations missed their check against measurements. ωB97M-V's barriers are 13 kJ/mol (17%) off on average for molecules in water, and order 49 of 53 clearly different pairs rightly, but its differences are about as far off as the measured ones are large. Against films' etch rates it's 27 kJ/mol (30%) off for Si, Ge and their compounds, and 44 (54%) too low for metals' oxides. It orders only 24 of 35 clear pairs of films rightly, and wrongly makes nitride faster than silica in dilute HF, and Ge slower than Si in H₂O₂.", "The etchant's parts start together, and the cost of bringing them together from a dilute bath is left out.", {"for": ["SnF₃–OSi(OH)₃", "TiF₃–OSi(OH)₃", "ZrF₃–OSi(OH)₃", "HfF₃–OSi(OH)₃"], "about": "A metal starts with at most four neighbours here, fewer than it has in many solids, and so may react far more easily than its film. Its levels include its uptake of water, which is taken to be fast, so they aren't like for like with a nonmetal's. It can take up only the case's own few waters, which it shares with any second metal, so it may still have too few."}], "members": [{"member": "SiF₃–OSi(OH)₃", "note": "Associative. Its zero leaves out the coming together of Cl⁻ and H₃O⁺ from a dilute bath, whose free energy is +22 kJ/mol by ωB97M-V at 1 mol/L, from three waters round each.", "ωB97M-V": 71.5, "PBE0-D3(BJ)": 78.3, "r²SCAN-D4": 74.9, "LC-ωPBE-D3(BJ)": 74.0, "ωB97M-V in C-PCM": 78.6}, {"member": "GeF₃–OSi(OH)₃", "note": "Associative. Its zero leaves out the coming together of Cl⁻ and H₃O⁺ from a dilute bath, whose free energy is +22 kJ/mol by ωB97M-V at 1 mol/L, from three waters round each.", "ωB97M-V": 28.6, "PBE0-D3(BJ)": 26.7, "r²SCAN-D4": 28.1, "LC-ωPBE-D3(BJ)": 28.3, "ωB97M-V in C-PCM": 33.1}, {"member": "SnF₃–OSi(OH)₃", "note": "Binding first. Its zero leaves out the coming together of Cl⁻ and H₃O⁺ from a dilute bath, whose free energy is +22 kJ/mol by ωB97M-V at 1 mol/L, from three waters round each.", "ωB97M-V": 41.9, "PBE0-D3(BJ)": 53.9, "r²SCAN-D4": 49.3, "LC-ωPBE-D3(BJ)": 49.4, "ωB97M-V in C-PCM": 42.3}, {"member": "TiF₃–OSi(OH)₃", "note": "Binding first. Its zero leaves out the coming together of Cl⁻ and H₃O⁺ from a dilute bath, whose free energy is +22 kJ/mol by ωB97M-V at 1 mol/L, from three waters round each. Its record lists a doubt.", "ωB97M-V": 43.2, "PBE0-D3(BJ)": 37.9, "r²SCAN-D4": 41.5, "LC-ωPBE-D3(BJ)": 38.8, "ωB97M-V in C-PCM": 48.7}, {"member": "ZrF₃–OSi(OH)₃", "note": "Binding first. Its zero leaves out the coming together of Cl⁻ and H₃O⁺ from a dilute bath, whose free energy is +22 kJ/mol by ωB97M-V at 1 mol/L, from three waters round each.", "ωB97M-V": 39.1, "PBE0-D3(BJ)": 45.0, "r²SCAN-D4": 40.9, "LC-ωPBE-D3(BJ)": 42.5, "ωB97M-V in C-PCM": 37.5}, {"member": "HfF₃–OSi(OH)₃", "note": "Binding first. Its zero leaves out the coming together of Cl⁻ and H₃O⁺ from a dilute bath, whose free energy is +22 kJ/mol by ωB97M-V at 1 mol/L, from three waters round each.", "ωB97M-V": 39.1, "PBE0-D3(BJ)": 44.7, "r²SCAN-D4": 41.7, "LC-ωPBE-D3(BJ)": 41.8, "ωB97M-V in C-PCM": 43.2}], "agreement": {"margin": 4.0, "all methods": {"on_each_member's_sign": {"agree": 6, "disagree": 0}, "on_each_pair's_order": {"agree": 9, "disagree": 3, "too_close_to_tell": 3}}, "PBE0-D3(BJ) against ωB97M-V": {"on_each_member's_sign": {"agree": 6, "disagree": 0}, "on_each_pair's_order": {"agree": 9, "disagree": 2, "too_close_to_tell": 4}, "mean_difference": 3.85, "mean_absolute_difference_as_percent_of_the_mean_size": 14.2, "mean_absolute_difference_in_changes_between_members_as_percent_of_their_mean_size": 49.2}, "r²SCAN-D4 against ωB97M-V": {"on_each_member's_sign": {"agree": 6, "disagree": 0}, "on_each_pair's_order": {"agree": 9, "disagree": 0, "too_close_to_tell": 6}, "mean_difference": 2.17, "mean_absolute_difference_as_percent_of_the_mean_size": 6.6, "mean_absolute_difference_in_changes_between_members_as_percent_of_their_mean_size": 25.3}, "LC-ωPBE-D3(BJ) against ωB97M-V": {"on_each_member's_sign": {"agree": 6, "disagree": 0}, "on_each_pair's_order": {"agree": 9, "disagree": 0, "too_close_to_tell": 6}, "mean_difference": 1.9, "mean_absolute_difference_as_percent_of_the_mean_size": 7.9, "mean_absolute_difference_in_changes_between_members_as_percent_of_their_mean_size": 30.8}, "ωB97M-V in C-PCM against ωB97M-V": {"on_each_member's_sign": {"agree": 6, "disagree": 0}, "on_each_pair's_order": {"agree": 11, "disagree": 0, "too_close_to_tell": 4}, "mean_difference": 3.33, "mean_absolute_difference_as_percent_of_the_mean_size": 8.8, "mean_absolute_difference_in_changes_between_members_as_percent_of_their_mean_size": 25.8}}}, {"quantity": "the path's highest free energy above the separate reactants at 25 °C, in kJ/mol", "methods_and_checks": ["Each cluster is a free molecule, whose name gives the bond that breaks after a dash, or as atoms 1 and 2 of its SMILES, and one step's rate isn't a film's etch rate. The functionals' values are def2-TZVPD single points by PySCF 2.15.1, in SMD water unless another continuum is named, on B3LYP-D4's structures, which a learned potential proposed, and with B3LYP-D4's vibrations. Any CCSD(T) is Psi4 1.11's DLPNO, with MP2's correction to the basis limit and ωB97M-V's solvation. The separate reactants are the cluster alone, and the etchant with its waters, each at 1 mol/L but for water, which is pure. Every method's barrier is along the path whose top is the lowest found by ωB97M-V, though it may start from a minimum beside that path, and every method's highest free energy is on that same path, which needn't be the lowest by the other methods. These calculations missed their check against measurements. ωB97M-V's barriers are 13 kJ/mol (17%) off on average for molecules in water, and order 49 of 53 clearly different pairs rightly, but its differences are about as far off as the measured ones are large. Against films' etch rates it's 27 kJ/mol (30%) off for Si, Ge and their compounds, and 44 (54%) too low for metals' oxides. It orders only 24 of 35 clear pairs of films rightly, and wrongly makes nitride faster than silica in dilute HF, and Ge slower than Si in H₂O₂.", "The etchant's parts start together, and the cost of bringing them together from a dilute bath is left out.", {"for": ["SnF₃–OSi(OH)₃", "TiF₃–OSi(OH)₃", "ZrF₃–OSi(OH)₃", "HfF₃–OSi(OH)₃"], "about": "A metal starts with at most four neighbours here, fewer than it has in many solids, and so may react far more easily than its film. Its levels include its uptake of water, which is taken to be fast, so they aren't like for like with a nonmetal's. It can take up only the case's own few waters, which it shares with any second metal, so it may still have too few."}], "members": [{"member": "SiF₃–OSi(OH)₃", "ωB97M-V": 71.5, "PBE0-D3(BJ)": 78.3, "r²SCAN-D4": 74.9, "LC-ωPBE-D3(BJ)": 74.0, "ωB97M-V in C-PCM": 78.6}, {"member": "GeF₃–OSi(OH)₃", "ωB97M-V": 19.1, "PBE0-D3(BJ)": 16.8, "r²SCAN-D4": 16.0, "LC-ωPBE-D3(BJ)": 20.9, "ωB97M-V in C-PCM": 32.6}, {"member": "SnF₃–OSi(OH)₃", "ωB97M-V": -65.4, "PBE0-D3(BJ)": -47.1, "r²SCAN-D4": -67.4, "LC-ωPBE-D3(BJ)": -53.2, "ωB97M-V in C-PCM": -68.8}, {"member": "TiF₃–OSi(OH)₃", "ωB97M-V": 5.8, "PBE0-D3(BJ)": 13.0, "r²SCAN-D4": 5.4, "LC-ωPBE-D3(BJ)": 12.8, "ωB97M-V in C-PCM": 4.1}, {"member": "ZrF₃–OSi(OH)₃", "ωB97M-V": -31.5, "PBE0-D3(BJ)": -11.0, "r²SCAN-D4": -25.2, "LC-ωPBE-D3(BJ)": -20.6, "ωB97M-V in C-PCM": -60.5}, {"member": "HfF₃–OSi(OH)₃", "ωB97M-V": -43.1, "PBE0-D3(BJ)": -22.2, "r²SCAN-D4": -35.6, "LC-ωPBE-D3(BJ)": -33.2, "ωB97M-V in C-PCM": -68.3}], "agreement": {"margin": 4.0, "all methods": {"on_each_member's_sign": {"agree": 6, "disagree": 0}, "on_each_pair's_order": {"agree": 13, "disagree": 0, "too_close_to_tell": 2}}, "PBE0-D3(BJ) against ωB97M-V": {"on_each_member's_sign": {"agree": 6, "disagree": 0}, "on_each_pair's_order": {"agree": 14, "disagree": 0, "too_close_to_tell": 1}, "mean_difference": 11.9, "mean_absolute_difference_as_percent_of_the_mean_size": 32.1, "mean_absolute_difference_in_changes_between_members_as_percent_of_their_mean_size": 18.5}, "r²SCAN-D4 against ωB97M-V": {"on_each_member's_sign": {"agree": 6, "disagree": 0}, "on_each_pair's_order": {"agree": 15, "disagree": 0}, "mean_difference": 1.95, "mean_absolute_difference_as_percent_of_the_mean_size": 9.6, "mean_absolute_difference_in_changes_between_members_as_percent_of_their_mean_size": 9.0}, "LC-ωPBE-D3(BJ) against ωB97M-V": {"on_each_member's_sign": {"agree": 6, "disagree": 0}, "on_each_pair's_order": {"agree": 15, "disagree": 0}, "mean_difference": 7.38, "mean_absolute_difference_as_percent_of_the_mean_size": 18.7, "mean_absolute_difference_in_changes_between_members_as_percent_of_their_mean_size": 8.8}, "ωB97M-V in C-PCM against ωB97M-V": {"on_each_member's_sign": {"agree": 6, "disagree": 0}, "on_each_pair's_order": {"agree": 14, "disagree": 0, "too_close_to_tell": 1}, "mean_difference": -6.45, "mean_absolute_difference_as_percent_of_the_mean_size": 33.8, "mean_absolute_difference_in_changes_between_members_as_percent_of_their_mean_size": 34.2}}}, {"quantity": "the free energy of the whole reaction with the neutral reagent, between separate molecules with no explicit water at 25 °C, in kJ/mol", "methods_and_checks": ["Each cluster is a free molecule, whose name gives the bond that breaks after a dash, or as atoms 1 and 2 of its SMILES, and one step's rate isn't a film's etch rate. The functionals' values are def2-TZVPD single points by PySCF 2.15.1, in SMD water unless another continuum is named, on B3LYP-D4's structures, which a learned potential proposed, and with B3LYP-D4's vibrations. Any CCSD(T) is Psi4 1.11's DLPNO, with MP2's correction to the basis limit and ωB97M-V's solvation. The separate reactants are the cluster alone, and the etchant with its waters, each at 1 mol/L but for water, which is pure.", "Against eight measured equilibria, ωB97M-V's net reactions are 28 kJ/mol (109%) too favourable for the four in which HF replaces a borate's OH, and 6 (47%) off on average for the rest."], "members": [{"member": "SiF₃–OSi(OH)₃", "ωB97M-V": 31.0, "PBE0-D3(BJ)": 27.8, "r²SCAN-D4": 30.8, "LC-ωPBE-D3(BJ)": 31.6, "CCSD(T)": 33.9, "ωB97M-V in C-PCM": 37.7}, {"member": "GeF₃–OSi(OH)₃", "ωB97M-V": -20.1, "PBE0-D3(BJ)": -23.8, "r²SCAN-D4": -20.8, "LC-ωPBE-D3(BJ)": -16.8, "CCSD(T)": -17.4, "ωB97M-V in C-PCM": -14.0}, {"member": "SnF₃–OSi(OH)₃", "ωB97M-V": -53.2, "PBE0-D3(BJ)": -57.4, "r²SCAN-D4": -54.2, "LC-ωPBE-D3(BJ)": -48.4, "CCSD(T)": -50.8, "ωB97M-V in C-PCM": -47.6}, {"member": "TiF₃–OSi(OH)₃", "ωB97M-V": 1.2, "PBE0-D3(BJ)": -2.5, "r²SCAN-D4": -5.1, "LC-ωPBE-D3(BJ)": 6.2, "CCSD(T)": -3.1, "ωB97M-V in C-PCM": 6.1}, {"member": "ZrF₃–OSi(OH)₃", "ωB97M-V": -9.7, "PBE0-D3(BJ)": -13.6, "r²SCAN-D4": -14.7, "LC-ωPBE-D3(BJ)": -5.7, "CCSD(T)": -10.6, "ωB97M-V in C-PCM": -8.9}, {"member": "HfF₃–OSi(OH)₃", "ωB97M-V": -8.5, "PBE0-D3(BJ)": -12.3, "r²SCAN-D4": -13.0, "LC-ωPBE-D3(BJ)": -5.1, "CCSD(T)": -5.3, "ωB97M-V in C-PCM": -8.9}], "agreement": {"margin": 4.0, "all methods": {"on_each_member's_sign": {"agree": 5, "disagree": 1}, "on_each_pair's_order": {"agree": 13, "disagree": 0, "too_close_to_tell": 2}}, "PBE0-D3(BJ) against ωB97M-V": {"on_each_member's_sign": {"agree": 5, "disagree": 0, "too_close_to_tell": 1}, "on_each_pair's_order": {"agree": 14, "disagree": 0, "too_close_to_tell": 1}, "mean_difference": -3.75, "mean_absolute_difference_as_percent_of_the_mean_size": 18.2, "mean_absolute_difference_in_changes_between_members_as_percent_of_their_mean_size": 1.2}, "r²SCAN-D4 against ωB97M-V": {"on_each_member's_sign": {"agree": 5, "disagree": 0, "too_close_to_tell": 1}, "on_each_pair's_order": {"agree": 14, "disagree": 0, "too_close_to_tell": 1}, "mean_difference": -2.95, "mean_absolute_difference_as_percent_of_the_mean_size": 14.3, "mean_absolute_difference_in_changes_between_members_as_percent_of_their_mean_size": 9.6}, "LC-ωPBE-D3(BJ) against ωB97M-V": {"on_each_member's_sign": {"agree": 5, "disagree": 0, "too_close_to_tell": 1}, "on_each_pair's_order": {"agree": 14, "disagree": 0, "too_close_to_tell": 1}, "mean_difference": 3.52, "mean_absolute_difference_as_percent_of_the_mean_size": 17.1, "mean_absolute_difference_in_changes_between_members_as_percent_of_their_mean_size": 5.6}, "CCSD(T) against ωB97M-V": {"on_each_member's_sign": {"agree": 5, "disagree": 0, "too_close_to_tell": 1}, "on_each_pair's_order": {"agree": 13, "disagree": 0, "too_close_to_tell": 2}, "mean_difference": 1.0, "mean_absolute_difference_as_percent_of_the_mean_size": 13.3, "mean_absolute_difference_in_changes_between_members_as_percent_of_their_mean_size": 10.1}, "ωB97M-V in C-PCM against ωB97M-V": {"on_each_member's_sign": {"agree": 5, "disagree": 0, "too_close_to_tell": 1}, "on_each_pair's_order": {"agree": 14, "disagree": 0, "too_close_to_tell": 1}, "mean_difference": 3.95, "mean_absolute_difference_as_percent_of_the_mean_size": 19.8, "mean_absolute_difference_in_changes_between_members_as_percent_of_their_mean_size": 10.7}}}]}